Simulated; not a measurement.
{"step": "SiH3CH3* → SiH2CH3* + H*", "covered_by": "dmap*, 3 in the cell, or 1.9 a nm²", "abbreviations": {"dmap": "1-dimethylamino-2-propoxide, C5H12NO"}, "face": "NiSi(111)", "about": "Part of a network of reactions for the thermal atomic layer deposition of NiSi on itself. The slab was cut from the crystal at rev-vdW-DF2's lattice (a = 5.156, b = 3.364, c = 5.600 Å), and is 8.2 Å thick, with its lowest 57% of atoms held and Ni and Si outermost. In rev-vdW-DF2 it had the lowest surface energy, by only 1 to 3%, of 39 endings of 9 low-index faces that aren't polar, each in its smallest cell, at chemical potentials midway between those of the film's equilibria with its two neighbouring solids. In rev-vdW-DF2's tests of this slab with Cl, CO and an adatom, a finer k-mesh than the energies' moved an energy of adsorption by up to 0.01 eV (0.8%), a wider cell (where the site was the same) by 0.009 eV (0.7%), and more held layers by 0.03 eV (2.3%), where the percentages are of those energies' mean size.", "method": "Plane-wave PAW DFT in our DFT code. rev-vdW-DF2 made the structures and vibrations, from starts that learned potentials proposed, and r²SCAN+rVV10, optB88-vdW and RPBE are single points on those structures. optB88-vdW is close kin to rev-vdW-DF2, so their agreement shows little. RPBE has no dispersion, so it binds large fragments too weakly, to the slab and to each other. A star marks what is adsorbed. Energies are electronic, with no zero-point energy unless they say so. PET-MAD ran with D3 dispersion. The slab is Ni56Si64, with its lowest 68 atoms held, in a cell of 1.54 nm² by 27.5 Å, with a dipole correction. Its k-mesh is 2×2 shifted for structures and 3×3 shifted for energies, which are extrapolated from a Gaussian smearing of 0.2 eV. Each energy had a search for lower electronic states. rev-vdW-DF2's also tested for a magnet, and the other methods have spin only where it found one. In a bond or a structure the slab's atoms are marked (s) and the layer's (l), and z is from the slab's highest atom under the layer alone. Atoms count as bonded within 1.22 times the sum of their covalent radii plus 0.1 Å, and hollows of different stacking aren't told apart. Wavenumbers are with the slab held still, so by the reduced mass the stretch of a bond to one of its atoms is too low, by up to about half where that atom is much the lighter. The layer is held still too, so the stretch of a heavy atom's bond to one of its light atoms can be several times too low. The layer's copies are spectators, and whatever the equation names is added to them. Every structure has that same count, which stay whole on the slab but are arranged anew, and its energy is taken against the layer alone, as its own search arranged it, which needn't be the lowest way. What is added can squeeze the spectators into the rest of a small cell, which can cost more than on a wide face at this coverage. Only a metal atom that is added, bare or in a complex, may bond to spectators, and not if one of its ligands is their like. Any other bond to one counts as another species, and so as another step. Whether such a layer would form, or last at a process's temperature, isn't tested here. Each reactant and product is at its lowest found, in a cell of its own with the whole layer. But SiH3CH3* was sought by landing the free molecule, so a lower form may lie behind a barrier. A path may pass through such a form, and the values still count from the given one.", "the_layer_alone_in_rev-vdW-DF2": {"copies_by_their_bonds": {"N to 1 Si; O to 1 Si": 3}}, "search": "The learned potential PET-MAD began 18 scans and 40 guesses with the bonds half made, tried tops in 112 further arrangements of the spectators, and refined the lowest. DFT tried 3 of its lowest paths, and a lower one may exist. Moves between sites, of the spectators too, are taken to be faster than the step.", "known_errors": ["Against 15 barriers of small molecules on Ru, Rh, Ir and NiAl, derived from measurements (three are those of functionals that match molecular beams, one of them RPBE), the mean absolute error was 0.41 eV (46% of the mean size) in rev-vdW-DF2, 0.50 (55%) in r²SCAN+rVV10, 0.35 (39%) in optB88-vdW and 0.16 (18%) in RPBE. On average rev-vdW-DF2 put the 7 from the gas 0.56 eV (77%) too low, the 5 splittings on the surface 0.29 eV (31%) too low and the 3 recombinations 0.28 eV (22%) too high. In rev-vdW-DF2, 29 differences between them of over 0.2 eV (0.87 on average) were 58% off, and 86% had the right sign. So rev-vdW-DF2 missed our pass mark (0.2 eV and 25%, with differences under 50% off and 85% right in sign). RPBE met it. Trends between faces are barely tested. No measured case had a halogen, a precursor or a large ligand, or was on Mo or a silicide.", "That check is of clean faces. Among spectators only two values were checked, water's binding among O on Ru and CO's barrier to burning among O on Rh (with 0.44 of a layer, against the measured 0.5), and the mean absolute error was 0.18 eV (20% of the mean size) in rev-vdW-DF2, 0.33 (37%) in r²SCAN+rVV10, 0.18 (21%) in optB88-vdW and 0.27 (30%) in RPBE. These are too few for a pass.", "A lower arrangement may exist. A fragment that is no step's reactant has seldom had such a start.", "Of 161 random states and tops on covered faces, a search twice as long from another seed found one lower by over 0.1 eV for 29 (18%), by 1.12 eV at most, and only a higher one for 25. It found one for 1 of the 2 that had none.", "In 14 random cases with no spin in the narrower cells, VASP's r²SCAN+rVV10 gave the saddles' heights over their two ends within 0.008 eV of this program's on average (1.0% of their mean size), and 0.04 eV at worst."], "outcome": "The top is a saddle that was converged on DFT's forces, with a negative curvature along its mode. DFT relaxations from its two sides gave the structures before and after it. Those could stop at 0.05 eV/Å, so either may be a shelf and no true minimum.", "top_above_the_reactants_eV": {"covered": {"rev-vdW-DF2": -0.02, "optB88-vdW": 0.1}, "clean": {"rev-vdW-DF2": 0.18, "r²SCAN+rVV10": 0.12, "optB88-vdW": 0.28, "RPBE": 0.33}}, "top_above_the_free_molecule_eV": {"covered": {"rev-vdW-DF2": -0.32, "r²SCAN+rVV10": -0.41, "optB88-vdW": -0.37, "RPBE": 0.5, "range": "0.91 eV, 227% of their mean size (0.09 eV without RPBE)", "signs": "differ, but only by RPBE's"}, "clean": {"rev-vdW-DF2": -0.2, "r²SCAN+rVV10": -0.3, "optB88-vdW": -0.13, "RPBE": 0.48}}, "top_above_the_products_eV": {"covered": {"rev-vdW-DF2": 1.17, "r²SCAN+rVV10": 1.32, "RPBE": 1.49}, "clean": {"rev-vdW-DF2": 1.38, "r²SCAN+rVV10": 1.51, "optB88-vdW": 1.48, "RPBE": 1.48}}, "reaction_energy_eV": {"covered": {"rev-vdW-DF2": -1.19, "r²SCAN+rVV10": -1.46, "optB88-vdW": -1.18, "signs": "agree"}, "clean": {"rev-vdW-DF2": -1.2, "r²SCAN+rVV10": -1.39, "optB88-vdW": -1.19, "RPBE": -1.16}}, "rise_of_the_top_from_the_clean_face_eV": {"rev-vdW-DF2": -0.12, "r²SCAN+rVV10": -0.11, "optB88-vdW": -0.24, "RPBE": 0.02, "range": "0.26 eV, 212% of their mean size (0.13 eV without RPBE)", "signs": "too near zero to tell"}, "rates": {"about": "By transition-state theory, at kT/h over the highest in free energy of the top and the two sides, with no tunnelling, diffusion or count of equivalent paths. Where two fragments meet, a constant is per site, and is to be multiplied by both coverages. The adsorbate's atoms vibrate harmonically on a rigid slab, with imaginary modes and those under 50 cm⁻¹ raised to that, which understates the entropy of what is loosely bound. They leave out the layer's own vibrations and the entropy of its arrangements.", "°C": [200, 300, 400], "forward": {"rev-vdW-DF2_zero_point_change_to_the_top_eV": -0.03, "rev-vdW-DF2_prefactor_over_the_top_at_300_°C_per_s": "1.0e+11", "log10_rate_constant_per_s": {"rev-vdW-DF2": [11.5, 11.4, 11.4], "r²SCAN+rVV10": [12.8, 12.5, 12.2], "optB88-vdW": [10.3, 10.4, 10.5], "RPBE": [9.0, 9.3, 9.5], "range": [3.8, 3.2, 2.7], "range_without_RPBE": [2.5, 2.1, 1.7]}}, "backward": {"rev-vdW-DF2_zero_point_change_to_the_top_eV": -0.01, "rev-vdW-DF2_prefactor_over_the_top_at_300_°C_per_s": "1.2e+12", "log10_rate_constant_per_s": {"rev-vdW-DF2": [-0.3, 1.9, 3.4], "r²SCAN+rVV10": [-1.9, 0.5, 2.3], "optB88-vdW": [-1.4, 1.0, 2.6], "RPBE": [-3.8, -1.0, 0.9], "range": [3.5, 2.9, 2.5], "range_without_RPBE": [1.6, 1.4, 1.1]}}, "from_the_gas": {"about": "Of an ideal gas that is trapped at every collision, and then either leaves or takes this step, on 15 sites a nm². It assumes a free way to where the path begins, which may be a ready hole in the layer, so the real chance may be orders of magnitude lower.", "collisions_per_site_and_s_at_10_Pa": [12000.0, 11000.0, 10000.0], "log10_chance_per_collision_if_the_way_in_is_free": {"rev-vdW-DF2": [-1.0, -1.4, -1.7], "r²SCAN+rVV10": [-0.3, -0.7, -1.1], "optB88-vdW": [-0.5, -1.0, -1.3], "RPBE": [-9.6, -8.6, -7.8], "range": [9.3, 7.9, 6.7], "range_without_RPBE": [0.7, 0.7, 0.6]}}}, "in_rev-vdW-DF2": {"apart": {"SiH3CH3*": "it lies clear of the slab", "SiH2CH3*": "Si to 1 Si", "H*": "H to 1 Si"}, "along_the_path": {"before": {"eV_against_the_top_on_the_structures_mesh": -0.01, "parting_Si5–H8_Å": 1.66, "bonded": "Si to 1 Ni; H to 1 Ni"}, "top": {"eV_against_the_top_on_the_structures_mesh": 0.0, "parting_Si5–H8_Å": 1.87, "bonded": "Si to 1 Ni; H to 1 Ni"}, "after": {"eV_against_the_top_on_the_structures_mesh": -0.01, "parting_Si5–H8_Å": 2.21, "bonded": "Si to 1 Ni; H to 1 Ni and 1 Si"}}, "at_the_top": {"bonds_to_the_slab_Å": {"Si5–Ni(s)": [2.35], "H8–Ni(s)": [1.52]}, "own_bonds_Å": {"C1–H2": 1.1, "C1–H3": 1.1, "C1–H4": 1.1, "C1–Si5": 1.89, "Si5–H6": 1.5, "Si5–H7": 1.5, "Si5–H8": 1.87}, "bader_charge_e": -0.05, "bader_charges_e": {"C1": -0.72, "H2": 0.02, "H3": -0.01, "H4": 0.05, "Si5": 2.21, "H6": -0.66, "H7": -0.68, "H8": -0.26}, "work_function_eV": {"the_layer_alone": 2.56, "with_it": 3.12}, "wavenumbers_cm-1": "35 88 121 152 186 225 334 437 596 680 681 760 868 891 918 1219 1395 1403 1770 2091 2100 2913 2985 3021", "to_the_nearest_spectators_Å": ["H7–H(l) 2.09", "H4–O(l) 2.37", "Si5–O(l) 3.37"], "structure_Å": "C1 0.00 0.00 2.52; H2 -0.31 -0.94 2.03; H3 0.02 -0.16 3.61; H4 1.01 0.26 2.18; Si5 -1.22 1.39 2.14; H6 -0.91 2.47 3.13; H7 -2.57 0.89 2.58; H8 -2.04 2.73 1.13; Ni(s) -1.39 2.09 -0.09; H(l) -2.79 -1.02 3.41; O(l) 3.25 0.49 1.41; O(l) -0.31 4.58 1.58"}}, "notes": ["Some of the clean face's values are from a cell of another width.", "Where a top lies below the reactants or the products, the barrier is only the rise to the higher of those.", "In RPBE the reactant lies above the free molecule at this structure, so barriers and rates from that state mean little there."], "doubts": ["The barrier to getting through the layer from the gas has no estimate here, and may be what limits this step.", "Some of these results are doubtful; see the notes after them."], "notes_on_the_results": {"doubts": ["In rev-vdW-DF2 1 of 4 starts of SiH3CH3* didn't stay as they were. The lowest of those became SiH2CH3* + H*, 0.12 eV below the given state, which may be short-lived.", "On a rigid slab the saddle has no imaginary mode, so its lowest one is left out of the rates.", "In rev-vdW-DF2 the minimum just after the top is shallow, and lies about 1.16 eV above the products' own states. The way on from there wasn't followed, so the barrier may be too low."]}, "run_times": ["a search for a fragment's layers with the learned potential PET-MAD (272 atoms): 9,160 s on 16 vCPUs (AMD EPYC).", "anneals by molecular dynamics, and relaxations with a learned potential, and not DFT (177 atoms): 153 s on one shared H100.", "relaxations with a learned potential, and not DFT (177 atoms): 2 s on one shared H100.", "rev-vdW-DF2 relaxation of a slab in our DFT code, 4 runs (177 atoms): 172 to 348 s each on 16 vCPUs (AMD EPYC).", "rev-vdW-DF2 single point on a slab in our DFT code, with a search for lower electronic states, 4 runs (177 to 185 atoms): 72 to 1,631 s each on 16 vCPUs (AMD EPYC, Intel Xeon).", "a search for a fragment's poses with the learned potential PET-MAD (128 atoms): 429 s on 16 vCPUs (Intel Xeon).", "a search for a step's saddles with the learned potential PET-MAD, 2 runs (128 to 185 atoms): 2,665 to 3,198 s each on 16 vCPUs (AMD EPYC, Intel Xeon).", "a search for a fragment's poses among spectators with the learned potential PET-MAD (185 atoms): 1,773 s on 16 vCPUs (AMD EPYC).", "rev-vdW-DF2 search for a saddle and its ends in our DFT code, with the learned potential PET-MAD choosing the steps (185 atoms): 1,951 s on 16 vCPUs (Intel Xeon).", "r²SCAN+rVV10 single point on a slab in our DFT code, with a search for lower electronic states, 2 runs (177 to 185 atoms): 252 to 1,168 s each on 16 vCPUs (AMD EPYC, Intel Xeon).", "optB88-vdW single point on a slab in our DFT code, with a search for lower electronic states, 2 runs (177 to 185 atoms): 128 to 200 s each on 16 vCPUs (Intel Xeon).", "RPBE single point on a slab in our DFT code, with a search for lower electronic states, 2 runs (177 to 185 atoms): 81 to 108 s each on 16 vCPUs (AMD EPYC, Intel Xeon).", "rev-vdW-DF2 force constants of an adsorbate by finite differences in our DFT code, 2 runs (185 atoms): 1,078 to 2,368 s each on 16 vCPUs (Intel Xeon)."]}